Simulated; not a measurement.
{"formula": "Ni3PdGa3Al", "space_group": "R3", "property": "Bader charges", "method": {"name": "r²SCAN, with Bader's analysis of the density", "program": "our DFT code", "known_error": "In our tests on over 100 crystals, our DFT code's and VASP's mean charges of an element differed by 0.01 e in the median, and by about 0.3 e at most, in perchlorates, where our DFT code's match a calculation with all the electrons."}, "notes": ["A Bader charge is not an oxidation state: in a salt it's usually smaller, and in an alloy it also counts how the atoms share the space.", "Our own script averages the atoms' charges, and gives any maximum of the density on a bond between two like atoms of a non-metal or metalloid to those atoms.", "Electrons between the atoms, as in an electride, count as an atom's unless the density has a maximum there."], "values": {"mean_charges_e": {"Ni": -0.63, "Pd": -0.94, "Ga": 0.34, "Al": 1.8}, "mean_basin_volumes_Å3": {"Ni": 13.9, "Pd": 17.4, "Ga": 12.3, "Al": 6.6}}, "structure": {"cell": {"a": 6.59, "c": 8.19}, "sites": [["Ni", "9b", 0.0249, 0.764, 0], ["Pd", "3a", 0, 0, 0.5225], ["Ga", "9b", 0.101, 0.401, 0.4394], ["Al", "3a", 0, 0, 0.2196]], "relaxed_in": "r²SCAN", "starting_structure": "a calculated one, made by putting other elements into a structure from the Materials Project or the Crystallography Open Database and relaxing it with the learned potential PET-OMat"}, "ground_state": {"method": "r²SCAN", "program": "our DFT code", "energy_above_hull_meV_per_atom": 41, "magnetic_order": "none"}, "run_times": {"this_property": ["Our DFT code, r²SCAN single point with Bader charges (8 atoms, 864 k-points): 53 s on 4 vCPUs (AMD EPYC)."]}}